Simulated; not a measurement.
{"material": "amorphous TeO₂", "defect": "Sr in place of Te", "method": "These results are calculated by density functional theory, in the hybrid HSE06 unless a key names another functional. The film is modelled by 6 periodic cells, with no surface, which were chosen from 8 for a low energy and a wide gap. First the learned potential PET-MAD-S 1.6 quenched them from the melt at about 50 K/ps, with springs to keep hot anions from pairing. r²SCAN then aged each by keeping whichever of over 100 local disturbances lowered it, and r²SCAN+rVV10 relaxed it to zero stress. Plain r²SCAN then relaxed its atoms once more. Each site is a random Te atom of a cell. The film only relaxes about the defect, and isn't melted or annealed with it, so an impurity that was there during growth may be bonded otherwise. Our plane-wave PAW DFT code relaxed each charge at fixed volume and spin, first in r²SCAN (500 eV) from distorted starts and from the neighbouring charges' structures, and then in HSE06 (450 eV) from the best of those, at Γ. Spin–orbit coupling and zero-point motion are left out. Charged cells have Kumagai and Oba's correction, and vertical levels that of Gake et al., both in our own code, with the film's dielectric constants from perturbation theory in r²SCAN, at Γ in one to three of its cells.", "known_error": "In our tests, mostly on vacancies, H and main-group guests in oxides and nitrides, a site's thermodynamic level in HSE06 moved by 0.05 eV in VASP at the same structures (root mean square), by 0.2 in a cell four times as large, and by 0.2 with 60% more starts, which moved a mean of six sites by 0.1. Most hardly moved, and a few by 1 eV or more. Those starts moved HSE06's vertical levels by 0.4 eV, and formation energies in both HSE06 and r²SCAN by 0.2, apart from two sites in Si₃N₄. Where we compared them, HSE06's gaps of such cells lay from about 1.5 eV under measured ones (SiO₂ and AlN) to about 1 over (Nb₂O₅), so whether a level near an edge is in a real film's gap isn't settled.", "check_against_measurements": "In HSE06, eleven vertical levels in amorphous oxides were 0.9 eV from measured absorption, photoemission and detrapping energies (root mean square), which misses our bar of 0.6, though an absorption also has the attraction that these leave out. The error in a change was 1.2 eV, against 2.1 for predicting none. HSE06's thermodynamic levels in two silicate glasses failed against redox potentials in melts: under 80% of pairs were in order, and changes were worse than predicting none. A melt compensates each charge and these cells don't, and the errors follow the defect's charge, by about 1 eV for each unit.", "definitions": "A level is the Fermi level at which two relaxed charges are equal in energy, whatever barrier lies between them. A vertical level keeps the atoms of its first charge, and has no attraction between electron and hole. Each method's edges are its own highest filled and lowest empty levels of the same cell with nothing added. They can be tail states, and they and the film's own traps can lie on the miscoordinated atoms that a fast quench leaves. U is the level at which a charge gains an electron less that at which it loses one. It is given only at sites where every carrier is on or beside the defect, and the spin on the Sr changes in both steps with no bond between anions made or broken, so its mean needn't be the difference of the mean levels. A carrier counts as spread if under about half of it lies in a sphere of 15 atoms' volume. So small a cell can't hold a shallow, hydrogen-like state. A state with no unpaired electron is spin-restricted. Each method has its own state of each charge, which is the lowest that it found, except that one with a spread carrier has to be 0.7 eV lower to count, and one with a carrier trapped elsewhere 0.5 eV. Charges that weren't tried can be lower, as the film itself can trap further carriers. A bond is any contact within 0.45 Å of the covalent radii's sum that no third atom bridges at over 80°. Formation energies have the Fermi level at the method's own valence edge, and exchange atoms with fcc Sr and trigonal Te. They leave out what the glass itself gained, where undoing the defect shows a gain. If the Sr held all the change, its formal valence would be the charge plus 4.", "charges_tried": ["0", "−1", "−2"], "sites": 6, "levels": [{"charges": "0/−1", "above_valence_edge_in_hse06_ev": {"mean": 2.17, "standard_deviation": 0.3, "sites": 6}, "below_conduction_edge_in_hse06_ev": {"mean": 1.75, "standard_deviation": 0.3, "sites": 6}, "above_valence_edge_by_site_in_hse06_ev": [2.08, 2.29, 2.57, 2.36, 2.04, 1.71], "above_valence_edge_in_r2scan_ev": {"mean": 1.59, "standard_deviation": 0.28, "sites": 6}, "notes_on_hse06": ["At all 6 sites a carrier lies mainly on the film's atoms beyond the defect's first neighbours at charge 0 and −1, in a trap that the film has anyway or that the defect made."]}, {"charges": "−1/−2", "above_valence_edge_in_hse06_ev": {"mean": 1.0, "standard_deviation": 0.1, "sites": 6}, "below_conduction_edge_in_hse06_ev": {"mean": 2.93, "standard_deviation": 0.12, "sites": 6}, "above_valence_edge_by_site_in_hse06_ev": [0.95, 0.93, 1.12, 0.95, 1.13, 0.9], "above_valence_edge_in_r2scan_ev": {"mean": 0.61, "standard_deviation": 0.09, "sites": 6}, "notes_on_hse06": ["At all 6 sites a carrier lies mainly on the film's atoms beyond the defect's first neighbours at charge −1, in a trap that the film has anyway or that the defect made."]}, {"charges": "0/−2", "above_valence_edge_in_hse06_ev": {"mean": 1.59, "standard_deviation": 0.18, "sites": 6}, "below_conduction_edge_in_hse06_ev": {"mean": 2.34, "standard_deviation": 0.18, "sites": 6}, "above_valence_edge_by_site_in_hse06_ev": [1.51, 1.61, 1.84, 1.65, 1.59, 1.31], "above_valence_edge_in_r2scan_ev": {"mean": 1.1, "standard_deviation": 0.16, "sites": 6}, "notes_on_hse06": ["At all 6 sites a carrier lies mainly on the film's atoms beyond the defect's first neighbours at charge 0, in a trap that the film has anyway or that the defect made."]}], "states_in_hse06": [{"charge": "0", "sites_by_where_its_carriers_lie": {"some trapped elsewhere in the film": 6}, "sites_where_it_is_the_lowest_of_the_charges_tried_somewhere_in_the_gap": 6, "sites_by_unpaired_electrons": {"0": 6}, "sites_with_a_hexavalent_Te": 6, "bonds_of_the_added_Sr": {"O": {"mean_number": 7.3, "mean_length_angstrom": 2.62}}, "formation_energy_in_r2scan_ev": {"mean": -4.82, "standard_deviation": 0.58, "sites": 6}}, {"charge": "−1", "sites_by_where_its_carriers_lie": {"some trapped elsewhere in the film": 6}, "sites_where_it_is_the_lowest_of_the_charges_tried_somewhere_in_the_gap": 0, "sites_by_unpaired_electrons": {"1": 6}, "sites_by_element_with_most_spin": {"Te": 6}, "spin_on_the_added_Sr_where_the_state_has_unpaired_electrons": {"mean": 0.0, "standard_deviation": 0.0, "sites": 6}, "bonds_of_the_added_Sr": {"O": {"mean_number": 7.5, "mean_length_angstrom": 2.62}}, "formation_energy_in_r2scan_ev": {"mean": -3.23, "standard_deviation": 0.62, "sites": 6}}, {"charge": "−2", "sites_where_it_is_the_lowest_of_the_charges_tried_somewhere_in_the_gap": 6, "sites_by_unpaired_electrons": {"0": 6}, "bonds_of_the_added_Sr": {"O": {"mean_number": 7.3, "mean_length_angstrom": 2.59}}, "formation_energy_in_r2scan_ev": {"mean": -2.62, "standard_deviation": 0.64, "sites": 6}}], "film": {"cells": 6, "atoms_in_a_cell": {"O": 68, "Te": 34}, "atoms_of_all_its_cells_by_number_of_bonds_in_r2scan": {"O": {"1": 22, "2": 363, "3": 23}, "Te": {"3": 36, "4": 129, "5": 39}}, "density_in_r2scan_rvv10_g_per_cm3": 5.56, "static_dielectric_constant_in_r2scan": 26.13, "electronic_dielectric_constant_in_r2scan": 4.64, "gap_in_hse06_ev": 3.92, "gap_in_r2scan_ev": 3.1, "cells_found_to_trap_one_hole_stably_with_nothing_added_in_hse06": "6 of 6", "level_of_that_hole_above_valence_edge_in_hse06_ev": {"mean": 0.71, "standard_deviation": 0.07, "sites": 6}, "cells_found_to_trap_one_electron_stably_with_nothing_added_in_hse06": "6 of 6", "level_of_that_electron_above_valence_edge_in_hse06_ev": {"mean": 3.03, "standard_deviation": 0.13, "sites": 6}}, "run_times": ["a batch of r²SCAN relaxations in our DFT code, 116 runs (102 atoms): 14 to 605 s each on 16 vCPUs (AMD EPYC, Intel Xeon).", "a batch of HSE06 relaxations in our DFT code, 44 runs (102 atoms): 65 to 1,133 s each on 16 vCPUs (AMD EPYC)."]}